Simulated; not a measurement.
{"formula": "ZrW2O8", "space_group": "P-3m1", "property": "Bader charges", "method": {"name": "r²SCAN+rVV10, with Bader's analysis of the density", "program": "our DFT code", "known_error": "In our tests on over 100 crystals, our DFT code's and VASP's mean charges of an element differed by 0.01 e in the median, and by about 0.3 e at most, in perchlorates, where our DFT code's match a calculation with all the electrons."}, "notes": ["Sites are numbered by element in the order of the structure's list, and are given only where an element's atoms differ by 0.05 e or more.", "A Bader charge is not an oxidation state: in a salt it's usually smaller, and in an alloy it also counts how the atoms share the space.", "Our own script averages the atoms' charges, and gives any maximum of the density on a bond between two like atoms of a non-metal or metalloid to those atoms.", "The values leave out spin–orbit coupling.", "The remaining notes are on the crystal's structure and ground state.", "In a wide-gap oxide of Ti, V, Nb, Ta, Mo or W, the gap in r²SCAN+rVV10 is typically 0 to 15% below the measured edge of absorption, by our tests."], "caution": "The crystal's structure or ground state is in some doubt; see the notes after the results.", "structure": {"cell": {"a": 5.955, "c": 5.417}, "sites": [["Zr", "1a", 0, 0, 0], ["W", "2d", "1/3", "2/3", 0.3132], ["O", "2d", "1/3", "2/3", 0.631], ["O", "6i", 0.1675, 0.8325, 0.2133]], "relaxed_in": "r²SCAN+rVV10", "starting_structure": "a calculated one from the Alexandria database"}, "values": {"mean_charges_e": {"Zr": 2.81, "W": 2.99, "O": -1.1}, "charges_of_unlike_sites_e": {"O1": -0.96, "O2": -1.14}, "mean_basin_volumes_Å3": {"Zr": 10.1, "W": 11.3, "O": 16.7}}, "ground_state": {"method": "r²SCAN+rVV10", "program": "our DFT code", "energy_above_hull_meV_per_atom": 82, "magnetic_order": "none"}, "notes_on_the_results": {"notes": ["The remaining notes are on the crystal's structure and ground state.", "The crystal's relaxation moved far from the starting structure.", "Another structure of this formula, one built by analogy with a form of ZrMo₂O₈, in space group C2/m, lies 20 meV per atom below the crystal."]}, "run_times": {"this_property": ["Our DFT code, r²SCAN+rVV10 single point with Bader charges (11 atoms, 336 k-points): 17 s on 4 vCPUs (AMD EPYC)."]}}